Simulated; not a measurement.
{"formula": "Sr6Al7O16F", "space_group": "I-42d", "property": "point defect", "of": {"defect": "Fe on Al's site", "site": ["Al", "16e", 0.0163, 0.7301, 0.392]}, "method": {"name": "HSE06 supercell at one k-point, with the atoms held where r²SCAN left them after a search in PBEsol, and corrected for its size", "program": "VASP 6.6.1, with our DFT code for the band gap and the permittivities, and pydefect 0.10.1 for the correction", "known_error": "Twelve levels of V to Ni in five semiconductors, none an oxide or halide, lay 0.2 eV too near the valence band on average and up to 0.75."}, "notes": ["VASP then ran HSE06 on five of the defect's structures and on the perfect cell, with the atoms held. Those are the states that were stable in r²SCAN or might become so, with any other spin that lay lowest in PBEsol but that neither of the two could hold, and the hybrid hasn't tested any other charge. The valence-band top is the perfect cell's highest level, moved by r²SCAN's step from its k-point to the true top, and the gap of 5.3 eV is HSE06's by our DFT code.", "Where Fe has a partly filled d or f shell, its levels are less sure, since its structures and spins come from semilocal functionals, and a hybrid too can misplace such a shell.", "Only the nearest neighbours are listed, so longer bonds may be left out.", "The remaining notes are on the crystal's structure and ground state.", "The gap in r²SCAN is typically 20 to 30% too narrow, by our tests."], "caution": "Some of these results are doubtful; see the notes after them.", "values": {"host_band_gap_eV": 5.26, "stable_charges": [1, 0, -1], "transition_levels": [{"charges": "+1/0", "above_valence_band_eV": 0.82, "below_conduction_band_eV": 4.44}, {"charges": "0/-1", "above_valence_band_eV": 4.4, "below_conduction_band_eV": 0.86}]}, "structure": {"cell": {"a": 12.376, "c": 12.187}, "sites": [["Sr", "8c", 0, 0, 0.2993], ["Sr", "8d", 0.1057, 0.25, 0.125], ["Sr", "8d", 0.6403, 0.25, 0.125], ["Al", "4a", 0, 0, 0], ["Al", "8d", 0.3731, 0.25, 0.125], ["Al", "16e", 0.0163, 0.7301, 0.392], ["O", "16e", 0.0378, 0.2021, 0.7262], ["O", "16e", 0.048, 0.6021, 0.3373], ["O", "16e", 0.0669, 0.1907, 0.3119], ["O", "16e", 0.1474, 0.7153, 0.8309], ["F", "4b", 0, 0, 0.5]], "relaxed_in": "r²SCAN", "starting_structure": "a guess, made by putting other elements into another crystal's structure, and relaxing or resizing it with learned potentials"}, "ground_state": {"method": "r²SCAN", "program": "our DFT code", "energy_above_hull_meV_per_atom": 1, "magnetic_order": "none"}, "notes_on_the_results": {"notes": ["Charges from +3 to −3 were calculated, in a supercell of 60 atoms whose images lie 10.7 Å apart. There, at one mean-value k-point, away from Γ, VASP relaxed 43 defect structures with PBEsol, and then, with r²SCAN, the best at each charge that the defect held. A relaxation stops, often at its first step in the second functional, once it is predicted to gain under 4 meV more in the first or 8 meV in the second, and that gain is counted. One that runs out of steps may have up to 50 meV left. The size correction (after Kumagai and Oba) uses a static permittivity of 9.0 to 9.4 by axis. Of three sites it is on the one that is lowest at a charge of −1, by 0.12 and 0.63 eV in PBEsol. Its other charges were started only there, and on another site its levels may differ.", "As the Fermi level rises through the gap, the defect's charge goes from +1 to 0, then −1. (+1/0) lies 0.82 eV above the valence-band top and 4.44 eV below the conduction-band bottom. (0/−1) lies 4.40 eV above the valence-band top and 0.86 eV below the conduction-band bottom.", "Counting from the valence-band top, the study from r²SCAN's energies, in the same gap, has (+2/+1) at 0.39 eV; (+1/0) at 1.46 eV; (0/−1) at 4.68 eV.", "At a charge of −1, with four unpaired electrons and 94% of the atoms' spin on one Fe, it has 4 O at 1.85 to 2.11 Å, where Al had 4 O at 1.72 to 1.79 Å, and lies 0.3 Å off the site. At a charge of 0, with five unpaired electrons and 86% of the atoms' spin on one Fe, it has 4 O at 1.81 to 1.90 Å, where Al had 4 O at 1.72 to 1.79 Å. At a charge of +1, with four unpaired electrons and 88% of the atoms' spin on one Fe, it has 4 O at 1.71 to 1.83 Å, where Al had 4 O at 1.72 to 1.79 Å.", "HSE06 often makes so wide a gap too narrow, by a few tenths of an eV or, in the widest, by over 2 eV, so levels may lie further from one edge or both than is given, and one just inside the true gap may be missed."]}, "run_times": {"this_property": ["Our DFT code, r²SCAN single point (60 atoms, 16 k-points): 46 s on 4 vCPUs (Intel Xeon).", "Our DFT code, HSE06 single point (60 atoms, 2×2×2 k-mesh): 3.4 min on 32 vCPUs (Intel Xeon).", "Our DFT code, r²SCAN single point with band energies (60 atoms, 3×3×3 k-mesh, bands at 4 k-points): 20 s on 16 vCPUs (Intel Xeon).", "Our DFT code, r²SCAN DFPT Γ-point phonons, permittivity and Born charges with their ground state (60 atoms, 16 k-points, further k-points of its own for the field's response): 4.0 min on 16 vCPUs (Intel Xeon).", "pydefect, finite-size charge corrections, 49 runs: 1 to 4 s each on 4 vCPUs, summing to 2.1 min.", "Its runs, timed or not, include those on the perfect crystal, and the semilocal search for the defect's structures."]}}